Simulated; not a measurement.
{"formula": "PbPdO2", "space_group": "Imma", "property": "electric field gradients and quadrupole couplings", "method": {"name": "r²SCAN", "program": "dft", "known_error": "In our tests on 74 crystals, 83 quadrupole couplings of various elements lay typically 10% from the measured ones, and within 25% four times in five, though small ones can be far off."}, "notes": ["The gradients are for atoms at rest. Vzz is the tensor's principal value of largest size. A coupling is the size of eQVzz/h, for the isotope's tabulated quadrupole moment Q (Stone, IAEA, INDC(NDS)-0833, 2021).", "Spin–orbit coupling is left out, which can move the gradients at and beside Pb. In our tests it moved some heavy elements' by next to nothing, and Bi's in Bi₂Se₃ by over half.", "We haven't compared a gradient at Pb with measurement, so the known error doesn't cover it."], "caution": "Some of these results are doubtful; see the notes after them.", "structure": {"cell": {"a": 5.465, "b": 9.458, "c": 4.711}, "sites": [["Pb", "4e", 0, 0.25, 0.4778], ["Pd", "4a", 0, 0, 0], ["O", "8g", 0.25, 0.5998, 0.25]], "relaxed_in": "r²SCAN", "starting_structure": "a measured one from the Crystallography Open Database"}, "values": {"sites": {"Pb": {"Vzz_1e21_V_per_m2": -24.3, "asymmetry": 0.65}, "Pd": {"Vzz_1e21_V_per_m2": null}, "O": {"Vzz_1e21_V_per_m2": 6.2, "asymmetry": 0.87, "Vzz_axis": "at 28° to its shortest bond (to Pd)", "isotope": "17O", "quadrupole_coupling_size_MHz": 3.84, "highest_NQR_line_MHz": 1.04}}}, "ground_state": {"method": "r²SCAN", "program": "dft", "energy_above_hull_meV_per_atom": 0, "magnetic_order": "none"}, "notes_on_the_results": {"notes": ["In 10²¹ V/m², Vzz comes out as −9.09 (asymmetry 0.39) at Pd. That isn't given as a value, since it's what is left of large parts that cancel, on which our codes have disagreed.", "By Löwdin's projections, O's p orbital along the axis of Vzz holds 1.58 electrons, and the two across it 1.68 each on average. These counts move charge from anions to cations, so they compare only between sites with like neighbours, and to about 0.03 electron. In our tests an imbalance of under 0.2 electron followed the gradient poorly.", "At Pb, a coarser mesh of k-points may change the gradient by up to a quarter, or by 0.04 × 10²¹ V/m² where it is small.", "Where the asymmetry is near 1, Vzz's sign and axis say little.", "The remaining notes are on the crystal's structure and ground state.", "The ground state's bands, in r²SCAN, touch or overlap only slightly, and that functional can close a real gap."]}, "run_times": {"this_property": ["r²SCAN single point with electric field gradients, 2 runs (8 atoms): 8 s (1,568 k-points) and 18 s (3,456 k-points) on 16 vCPUs (AMD EPYC).", "r²SCAN single point (8 atoms, 784 k-points): 18 s on 4 vCPUs (AMD EPYC).", "Together these used 8.1 vCPU-minutes."]}}